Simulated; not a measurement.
{"formula": "Pd3Cu3Ag", "space_group": "P6_3/m", "property": "electric field gradients and quadrupole couplings", "method": {"name": "r²SCAN", "program": "our DFT code", "known_error": "In our tests on 74 crystals, 83 quadrupole couplings of various elements lay typically 10% from the measured ones, and within 25% four times in five, though small ones can be far off."}, "notes": ["The gradients are for atoms at rest. Vzz is the tensor's principal value of largest size. A coupling is the size of eQVzz/h, for the isotope's tabulated quadrupole moment Q (Stone, IAEA, INDC(NDS)-0833, 2021).", "The gradient at Pd is what is left of large parts that cancel. In our repeats of gradients over 0.3 × 10²¹ V/m² that passed our other checks, our DFT code's and VASP's sizes differed by over a quarter at 3 of 36 sites of Pd and 12 of 55 of Pt."], "caution": "Some of these results are doubtful; see the notes after them.", "structure": {"cell": {"a": 7.12, "c": 4.421}, "sites": [["Pd", "6h", 0.0315, 0.2407, 0.25], ["Cu", "6h", 0.4761, 0.3804, 0.25], ["Ag", "2c", "1/3", "2/3", 0.25]], "relaxed_in": "r²SCAN", "starting_structure": "a calculated one from the Alexandria database"}, "values": {"sites": {"Pd": {"Vzz_1e21_V_per_m2": 0.68, "asymmetry": 0.37, "isotope": "105Pd", "quadrupole_coupling_size_MHz": 10.8, "highest_NQR_line_MHz": 3.17}, "Cu": {"Vzz_1e21_V_per_m2": 1.4, "asymmetry": 0.9, "Vzz_axis": "at right angles to c", "isotope": "63Cu", "quadrupole_coupling_size_MHz": 7.43, "highest_NQR_line_MHz": 4.19}, "Ag": {"Vzz_1e21_V_per_m2": 2.88, "asymmetry": 0.0}}}, "ground_state": {"method": "r²SCAN", "program": "our DFT code", "energy_above_hull_meV_per_atom": 71, "magnetic_order": "none"}, "notes_on_the_results": {"notes": ["By Löwdin's projections, Cu's d orbitals hold 9.81 electrons, and dxy + dx²−y² − (dxz + dyz)/2 − dz² is −0.01, with z along the axis of Vzz. These counts move charge from anions to cations, so they compare only between sites with like neighbours, and to about 0.03 electron. A positive imbalance makes Vzz more positive, but uneven p orbitals, which aren't counted, often outweigh it.", "At Pd and Ag, a coarser mesh of k-points may change the gradient by up to a quarter, or by 0.04 × 10²¹ V/m² where it is small.", "Where the asymmetry is near 1, Vzz's sign and axis say little."]}, "run_times": {"this_property": ["Our DFT code, r²SCAN single point with electric field gradients (14 atoms, 1,215 k-points): 33 s on 16 vCPUs (Intel Xeon).", "Our DFT code, r²SCAN single point with electric field gradients (14 atoms, 539 k-points): 50 s on 4 vCPUs (Intel Xeon).", "Our DFT code, r²SCAN single point (14 atoms, 539 k-points): 80 s on 4 vCPUs (Intel Xeon).", "Together these used 17 vCPU-minutes."]}}